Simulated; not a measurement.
{"formula": "KFeO2", "space_group": "Pbca", "property": "a structure, formation energy and energy above competing phases from up to four learned potentials", "method": {"name": "a look by learned potentials, starting from the crystal as relaxed in r²SCAN+U (U = 2.5 eV on Fe)", "program": "UPET 0.3.1; MACE 0.3.16; ASE 3.30", "run_in": "the learned potential PET-OMATPES", "as_run": ["Learned potentials relaxed the crystal again, with its symmetry kept, so the structure and all values here come from their relaxations and not from DFT's. They give no moments and no gap. This is PET-OMATPES's structure."], "in_general": "Up to four learned potentials, and not DFT, relax the crystal, its elements and its likeliest competing phases: PET-MAD 1.6 and PET-OMATPES, which learned r²SCAN, and PET-OMat and MACE-MPA-0, which learned PBE. The first that suits it gives the values. None has dispersion or tells magnetic orders apart. For nine in ten dense, nonmagnetic crystals, volume was within 1% of r²SCAN's, and energy above competing phases within 25 meV per atom. ASE relaxes each structure, and our own scripts compare their energies. A gas is taken as a solid, with a fixed correction to r²SCAN's gas in the potentials that learned that functional."}, "notes": ["potential | learned from | space group | volume (Å³ per atom) | formation energy (eV per atom) | height above the lowest mixture (meV per atom) | height above the formula's lowest other listed structure (meV per atom)", "PET-OMATPES learned plain r²SCAN, with no Hubbard U and no fitted references, so its energies aren't on the scale of a ground state in r²SCAN+U.", "Fixed settings of the potentials' relaxations of a crystal and its competing phases, unless a run says otherwise: BFGS moves the atoms and the cell together, in steps of up to 0.15 Å, until the forces are under 0.003 eV/Å or ten energies in a row lie within 0.04 meV per atom. It stops after 300 steps, or fewer in a cell of over 20 atoms, and has then settled only if its energy moved by under 2 meV per atom in the last fifth of those steps."], "caution": "Some of these results are doubtful; see the notes after them.", "values": {"volume_in_a_learned_potential_at_its_own_relaxed_structure_in_Å³_per_atom": 15.68, "formation_energy_in_a_learned_potential_at_its_own_relaxed_structures_in_eV_per_atom": -1.715, "energy_above_competing_phases_in_a_learned_potential_at_its_own_relaxed_structures_in_meV_per_atom": -50}, "structure": {"cell": {"a": 5.59, "b": 11.221, "c": 15.939}, "sites": [["K", "8c", 0.2037, 0.2336, 0.1831], ["K", "8c", 0.2411, 0.0141, 0.5603], ["Fe", "8c", 0.22, 0.2357, 0.4349], ["Fe", "8c", 0.265, 0.5091, 0.8104], ["O", "8c", 0.0567, 0.5219, 0.2136], ["O", "8c", 0.0689, 0.6974, 0.0127], ["O", "8c", 0.1441, 0.5922, 0.3982], ["O", "8c", 0.1734, 0.167, 0.8415]], "relaxed_in": "r²SCAN+U (U = 2.5 eV on Fe)", "starting_structure": "a measured one from the Crystallography Open Database"}, "notes_on_the_results": {"notes": ["Learned potentials relaxed the crystal again, with its symmetry kept, so the structure and all values here come from their relaxations and not from DFT's. They give no moments and no gap. This is PET-OMATPES's structure.", "Relaxed KFeO₂: space group Pbca, 64 atoms in the primitive cell, 15.68 Å³ per atom, 3.36 g/cm³", "{\"group\": \"Pbca\", \"cell\": {\"a\": 5.606, \"b\": 11.233, \"c\": 15.934}, \"sites\": [[\"K\", \"8c\", 0.2052, 0.2325, 0.1828], [\"K\", \"8c\", 0.2403, 0.0162, 0.5601], [\"Fe\", \"8c\", 0.2206, 0.2362, 0.4347], [\"Fe\", \"8c\", 0.2678, 0.5093, 0.8104], [\"O\", \"8c\", 0.0561, 0.5227, 0.2121], [\"O\", \"8c\", 0.0669, 0.6936, 0.0113], [\"O\", \"8c\", 0.1376, 0.5923, 0.3987], [\"O\", \"8c\", 0.1636, 0.1682, 0.8402]]}", "Neighbours: K1 has 8 O at 2.75 to 3.40 Å and 4 Fe at 3.30 to 3.55 Å [1 more O at 3.55 Å]. K2 has 6 O (5 at 2.62 to 2.87 and 1 at 3.33 Å), 1 Fe at 3.18 Å and 4 K at 3.33 to 3.50 Å [1 more O at 3.52 Å]. Fe1 and Fe2 have 4 O at 1.88 to 1.89 Å [FeO₄ tetrahedron, angles 106 to 115°]. O1 and O4 have 2 Fe at 1.88 to 1.89 Å (129 to 135° apart) and 4 K (2 at 2.67 to 2.83 and 2 at 3.24 to 3.40 Å). O2 and O3 have 2 Fe at 1.88 to 1.89 Å (129 to 137° apart) and 3 K at 2.62 to 3.05 Å. The shortest Fe–Fe distance is 3.40 Å.", "PET-OMATPES | r²SCAN | Pbca | 15.68 | −1.715 | −50 | −5", "PET-OMat | PBE | Pbca | 16.52 | not given | not given | −2", "MACE-MPA-0 | PBE | Pbca | 16.95 | not given | not given | −4", "Each potential's energies are on its own scale. It relaxed the elements too, and the listed phases that were likeliest to compete: 2 compounds of other formulas and one other structure of this formula. In PET-OMATPES the energy above these competing phases is −50 meV per atom, which is the height above the mixture. The crystal lies within 5 meV per atom of the lowest other listed structure in that potential, which counts as a tie.", "PET-MAD is left out, since it learned from calculations without spin. PET-OMat and MACE-MPA-0 learned the oxides and fluorides of Fe with a Hubbard U and the metal without, so those energies can't be compared. Given the above, the following numbers count as no result, and can be far off. PET-MAD gave a volume of 14.02 Å³ per atom, a formation energy of −1.549 eV per atom, a height of −3 meV per atom above the lowest mixture and a height of 14 meV per atom above the formula's lowest other listed structure. PET-OMat gave a formation energy of −0.833 eV per atom and a height of −47 meV per atom above the lowest mixture. MACE-MPA-0 gave a formation energy of −0.779 eV per atom and a height of −52 meV per atom above the lowest mixture.", "In each potential, the lowest mixture is 54% K₂Fe₄O₇ (from the Materials Project, space group P-31m) and 46% K₄Fe₂O₅ (from the Materials Project, space group P2_1/c), by atoms. In each potential, the formula's lowest other listed structure is KFeO₂ (structure by analogy, space group I-42d).", "Relaxing the crystal took 28 steps in PET-OMATPES (from PET-OMat's result), 32 steps in PET-OMat and 33 steps in MACE-MPA-0."]}, "run_times": {"this_calculation": ["The learned potentials MACE-MPA-0, PET-MAD, PET-OMat and PET-OMATPES, relaxation in each, 9 runs: from 21 s (1 atom) to 1.8 min (64 atoms) on 4 vCPUs, summing to 7.9 min."]}}